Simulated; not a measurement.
{"series": "Crystals of Fe with 2 ligands bound by 3 N", "what_changes": "the ligands, or the crystal's form", "about": "These values are gathered from the members' own records, and the series may have further members that aren't given here. A pair of members is compared in the methods that have both. The methods disagree on it if two put it in opposite orders, each by more than any stated margin, and it's otherwise too close to tell if one is within that margin. Signs are counted likewise. A percentage is null where the mean size is within the margin. Agreement between methods doesn't show that they're right.", "quantities": [{"quantity": "the static energy of sublimation, in kJ/mol", "methods_and_checks": ["Plane-wave PAW DFT in VASP 6.6.1, at 520 eV, without spin–orbit coupling. rev-vdW-DF2 relaxed the crystal, with its cell and in its starting symmetry unless a mode at Γ proved clearly unstable, and the free molecule. r²SCAN-D4, r²SCAN+rVV10 and, in all but the dearest crystals, PBE0-D4 are single points on those structures. The compound is taken to stay this crystal and to evaporate whole: melting, other crystal forms, the loss of a ligand and decomposition weren't calculated, so a value doesn't show that it can be sublimed. In a check against measurements, rev-vdW-DF2 met our marks for enthalpies and temperatures, but missed our mark for changes between like compounds. They're mostly halides, carbonyls, cyclopentadienyls and β-diketonates, with no amide or alkoxide. Some vibrations, single points and gases' shapes were redone after its first scores. On 69 measured crystals the enthalpy's mean error was 13% in rev-vdW-DF2, 13% in r²SCAN-D4, 19% in r²SCAN+rVV10 and 11% in PBE0-D4, with biases of +8%, +3%, +17% and +3%. Part of that is the measurements', as two of one compound differ by 13% on average, in the 39 that have several. In rev-vdW-DF2 the change between 92 like pairs was off by 14 kJ/mol (81% of its mean size), with the right sign in 40 of the 53 changes of 10 kJ/mol or more. On 29, the kelvins at which a measured pressure is reached were off by 8%, 12%, 8% and 12%, in that order of methods, and the pressures by a mean 1.0, 1.6, 1.0 and 1.7 powers of ten. For the 16 metal-organics, hypothetical packings included, log10 of the calculated pressure over the measured one averaged +1.2, +1.9, +0.1 and +2.4, and 9 M(acac)3's entropies of sublimation were 12 to 20% too high, which r²SCAN+rVV10's high enthalpies offset. Hypothetical packings were off by 24% in 25 enthalpies and 15% in 6 temperatures, in rev-vdW-DF2. The worst temperature, ZrBr4's, was off by -44%."], "members": [{"member": "Fe(C9H10BN6)2 (C9H10BN6 is c1cnn([BH-](n2cccn2)n2cccn2)c1) in P2_1/c, COD 7053804", "rev-vdW-DF2": 139.0, "r²SCAN-D4": 135.2, "r²SCAN+rVV10": 149.4, "PBE0-D4": 135.7}, {"member": "Fe(C9H10BN6)2 (C9H10BN6 is c1cnn([BH-](n2cccn2)n2cccn2)c1) in P4_2/ncm, COD 2231141", "rev-vdW-DF2": 140.1, "r²SCAN-D4": 138.3, "r²SCAN+rVV10": 151.9, "PBE0-D4": 138.0}], "agreement": {"margin": 2.0, "all methods": {"on_each_member's_sign": {"agree": 2, "disagree": 0}, "on_each_pair's_order": {"agree": 0, "disagree": 0, "too_close_to_tell": 1}}, "r²SCAN-D4 against rev-vdW-DF2": {"on_each_member's_sign": {"agree": 2, "disagree": 0}, "on_each_pair's_order": {"agree": 0, "disagree": 0, "too_close_to_tell": 1}, "mean_difference": -2.8, "mean_absolute_difference_as_percent_of_the_mean_size": 2.0, "mean_absolute_difference_in_changes_between_members_as_percent_of_their_mean_size": null}, "r²SCAN+rVV10 against rev-vdW-DF2": {"on_each_member's_sign": {"agree": 2, "disagree": 0}, "on_each_pair's_order": {"agree": 0, "disagree": 0, "too_close_to_tell": 1}, "mean_difference": 11.1, "mean_absolute_difference_as_percent_of_the_mean_size": 8.0, "mean_absolute_difference_in_changes_between_members_as_percent_of_their_mean_size": null}, "PBE0-D4 against rev-vdW-DF2": {"on_each_member's_sign": {"agree": 2, "disagree": 0}, "on_each_pair's_order": {"agree": 0, "disagree": 0, "too_close_to_tell": 1}, "mean_difference": -2.7, "mean_absolute_difference_as_percent_of_the_mean_size": 1.9, "mean_absolute_difference_in_changes_between_members_as_percent_of_their_mean_size": null}}}]}